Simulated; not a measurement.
{"formula": "ZnP2O6", "space_group": "C2/c", "property": "point defect", "of": {"defect": "interstitial Zn"}, "method": {"name": "r²SCAN supercell at one k-point, searched from several starting structures in PBEsol, relaxed in VASP, given its energies by single points in our DFT code, corrected for its size, and set against HSE06's band edges", "program": "VASP 6.6.1 for the supercells' structures, with our DFT code for their energies, our DFT code for the band edges and the permittivity, and pydefect 0.10.1 for the correction", "known_error": "This sort of defect wasn't checked systematically, but donors' levels deeper than 0.1 eV were 0.4 eV from measured ones on average, and anion vacancies' 0.6 eV; formation energies were 0.5 eV off for Schottky and Frenkel pairs, nearly all in halides, and a like calculation of neutral oxygen vacancies was 0.8 eV off. All those tests but the oxygen vacancies' had VASP's energies for the supercells, and not our DFT code's. The cells weren't relaxed again in our DFT code, which would usually change the energies only slightly. A capture's relaxation and emission peak are more sensitive to that."}, "notes": ["Charges from +2 to 0 were calculated, in a supercell of 72 atoms whose images lie 9.8 Å apart. There, at one mean-value k-point, away from Γ, VASP relaxed seven defect structures with PBEsol, and then, with r²SCAN, the best at each charge that the defect held. A relaxation stops, often at its first step in the second functional, once it is predicted to gain under 4 meV more in the first or 8 meV in the second, and that gain is counted. One that runs out of steps may have up to 50 meV left. The size correction (after Kumagai and Oba) uses a static permittivity of 5.6 to 7.5 by axis.", "The remaining notes are on the crystal's structure and ground state.", "The gap in r²SCAN is typically 20 to 30% too narrow, by our tests."], "caution": "Some of these results are doubtful; see the notes after them.", "values": {"host_band_gap_eV": 7.08, "stable_charges": [2, 1, 0], "further_charges_may_be_stable": true, "transition_levels": [{"charges": "+2/+1", "above_valence_band_eV": 5.13, "below_conduction_band_eV": 1.95}, {"charges": "+1/0", "above_valence_band_eV": 5.24, "below_conduction_band_eV": 1.84}], "formation_energy_with_fermi_level_at_valence_band_top_eV": {"+2": -5.64, "+1": -0.51, "0": 4.74}, "formation_energy_with_fermi_level_in_mid_gap_eV": 1.44, "growth_for_these_energies": {"favours_the_defect": "most", "chemical_potentials_from_elements_at_0_K_eV": {"Zn": -0.93}, "in_equilibrium_with": ["solid Zn₂P₂O₇ from the Materials Project", "solid ZnP₂ from the Materials Project"]}, "opposite_growth": {"chemical_potentials_from_elements_at_0_K_eV": {"Zn": -3.95}, "in_equilibrium_with": ["O₂ gas at 1000 K and 1 bar", "solid ZnP₄O₁₁ from the Materials Project"], "adds_to_formation_energy_eV": 3.02}, "unpaired_electrons": {"+2": 0, "+1": 1, "0": 0}, "capture_of_a_carrier": {"charge_before": 1, "captures": "hole", "zero_phonon_line_eV": 5.13, "relaxation_energy_eV": 1.68, "mean_phonon_energy_meV": 63, "huang_rhys_factor": 26.8, "classical_barrier_to_nonradiative_capture_eV": 1.77, "emission_peak_if_radiative_eV": 3.45, "emission_width_at_300_K_eV": 0.83}}, "structure": {"cell": {"a": 9.752, "b": 8.874, "c": 4.982, "beta": 108.44}, "sites": [["Zn", "4e", 0, 0.117, 0.25], ["P", "8f", 0.2132, 0.4101, 0.241], ["O", "8f", 0.125, 0.0734, 0.6578], ["O", "8f", 0.148, 0.494, 0.4584], ["O", "8f", 0.1495, 0.2571, 0.191]], "relaxed_in": "r²SCAN", "starting_structure": "a measured one from the Crystallography Open Database"}, "ground_state": {"method": "r²SCAN", "program": "our DFT code", "energy_above_hull_meV_per_atom": 0, "magnetic_order": "none"}, "notes_on_the_results": {"notes": ["Aligned by the mean electrostatic potential, HSE06's valence-band top lies 0.98 eV below r²SCAN's, and its conduction-band bottom 0.42 eV above r²SCAN's, whose gap is 5.68 eV with the supercell's settings. Unless it is said below, a deep level stays put while those edges move, so its depth changes by that edge's shift.", "The formation energies and levels are from single points in our DFT code with r²SCAN, at the same k-point, on the structures that VASP relaxed: the perfect cell's and the defect's at charges of +2, +1 and 0. The elements' energies are our DFT code's too, as the chemical potentials are. The structures, the spins, the orbitals that decide which states count and the relaxation that follows a capture are VASP's. So are r²SCAN's own gap and band edges above, and the energy by which the perfect crystal traps a carrier, which therefore compares only roughly with the energies here.", "At a charge of +2, it has 4 O at 1.95 to 2.01 Å. At a charge of +1, with one unpaired electron and 63% of the atoms' spin on one Zn, it has 4 O at 2.16 to 2.26 Å. At a charge of 0, it has 6 O at 2.29 to 2.71 Å and 1 Zn at 2.42 Å.", "From its element at 0 K, whatever else that would form, it costs 0.93 eV less.", "At a charge of +1 the defect can capture a hole from the valence-band top, which frees 5.13 eV. The atoms then move, by 3.4 amu^½ Å in mass-weighted distance, and give 1.68 eV to phonons, so the emission peaks at 3.45 eV. Of that relaxation, 0.51 eV is the correction for the cell's size, mostly for the ions' polarisation beyond it. The motion and its forces are only those within the cell. By the forces that set off that motion, the phonons' mean energy is 63 meV, and so the Huang–Rhys factor is 27. That makes the band 0.76 eV wide at half its height in the cold, and 0.83 eV at 300 K. The two states' parabolas cross 1.8 eV up, which is the classical barrier to capture without light. Any error in HSE06's gap passes into these energies. Stiff modes rule the phonons' mean energy, so the Huang–Rhys factor is a lower bound. The hole is taken from its band's edge, though by this method it first traps itself in this crystal, by 0.80 eV, which would lower the zero-phonon line by as much. In our tests in GaN, this method's emission peaks were 0.15 to 0.9 eV too low.", "No run was made at a negative charge, since the search stops where PBEsol shows no level of the defect's own for more electrons, so such a state isn't ruled out.", "O₂ is taken as no richer than at 1000 K and 1 bar, and all else is at 0 K. With the Fermi level less than 2.82 eV above the valence-band top its energy is below zero, so it would form until it had pushed the Fermi level back.", "The charge +1 is stable by only 0.06 eV, which is within this method's error, so it may not be stable at all. Each charge's spin was chosen at a k-point that splits degenerate levels, and in PBEsol unless another came close there, so a higher one may be the true one. Only its likeliest places were calculated, so a lower one may have been missed. Only the nearest neighbours are listed, so longer bonds may be left out. HSE06 often makes so wide a gap too narrow, by a few tenths of an eV or, in the widest, by over 2 eV, so levels may lie further from one edge or both than is given, and one just inside the true gap may be missed. The edges' error also passes into the formation energies of charged states, and of those with a shallow or localised carrier."]}, "run_times": {"this_property": ["Our DFT code, r²SCAN single point (18 atoms, 48 k-points): 9 s on 4 vCPUs (AMD EPYC).", "Our DFT code, HSE06 single point with band energies (18 atoms, 30 k-points, bands at 3 k-points): 57 s on 16 vCPUs (AMD EPYC).", "Our DFT code, r²SCAN single point with band energies (18 atoms, 90 k-points, bands at 4 k-points): 16 s on 4 vCPUs (AMD EPYC).", "Our DFT code, r²SCAN DFPT Γ-point phonons, permittivity and Born charges with their ground state (18 atoms, 48 k-points, further k-points of its own for the field's response): 29 s on 16 vCPUs (AMD EPYC).", "pydefect, finite-size charge corrections, 9 runs: 2 to 3 s each on 4 vCPUs (AMD EPYC), summing to 19 s.", "Our DFT code, r²SCAN single point, 4 runs (1 k-point): from 13 s (73 atoms, charged cell) to 39 s (73 atoms, spin-polarised, charged cell) on 4 vCPUs (Intel Xeon), summing to 91 s.", "Its runs, timed or not, include those on the perfect crystal, and any on an element, but not those behind its hull of competing phases."]}}